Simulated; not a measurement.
{"formula": "MoCr5", "space_group": "Cmmm", "property": "plasma frequency and Fermi velocity", "method": {"name": "r²SCAN", "program": "The DFT code and BoltzTraP2 26.3.1", "known_error": "In our tests on 28 metals, its plasma frequencies missed the measured ones by 13% in the median and were mostly too high, most of all in the magnets Fe and FeSn, at 1.7 and 2.6 times the measured."}, "notes": ["BoltzTraP2 interpolated the bands from 588 irreducible k-points. The sums over the Fermi surface are at 300 K, without spin–orbit coupling. The plasma frequency is Drude's, unscreened. All electrons are taken to have one mean free path λ, which isn't calculated. Correlations that make electrons heavier are left out.", "These are the figures of the magnetic order that is given, and can change much with that order.", "The remaining notes are on the crystal's structure and ground state.", "r²SCAN puts the magnetic metals Cr, Fe and Co too low in energy beside many of their compounds, so one that has been made can seem unstable, most of all where that element is among its competing phases.", "r²SCAN can give a metal moments that are too large, or that the real one lacks, and can choose the wrong order.", "r²SCAN's large moments on Cr made several metals' volumes over 5% too large in our tests."], "structure": {"cell": {"a": 2.993, "b": 12.683, "c": 4.219}, "sites": [["Mo", "2a", 0, 0, 0], ["Cr", "2c", 0.5, 0, 0.5], ["Cr", "4i", 0, 0.3326, 0], ["Cr", "4j", 0, 0.1689, 0.5]], "relaxed_in": "r²SCAN", "starting_structure": "a calculated one from the Alexandria database"}, "values": {"plasma_frequency_eV": 3.27, "rms_fermi_velocity_1e5_m_per_s": 5.38, "resistivity_times_mean_free_path_1e-16_ohm_m2": 25.6, "lowest_plasma_frequency_eV": 2.56, "highest_plasma_frequency_eV": 3.67, "resistivity_times_mean_free_path_along_best_axis_1e-16_ohm_m2": 20.1, "resistivity_times_mean_free_path_along_worst_axis_1e-16_ohm_m2": 43.1}, "ground_state": {"method": "r²SCAN", "program": "dft", "energy_above_hull_meV_per_atom": 80, "magnetic_order": "antiferromagnetic"}, "notes_on_the_results": {"notes": ["The plasma frequency is 3.67 eV along a, 3.48 along c and 2.56 along b, with a root mean square of 3.27. On their own k-mesh, these sums have 0.19 states per eV and atom at the Fermi level.", "The resistivity times λ is 20.1 × 10⁻¹⁶ Ω m² along a, 22.6 along c and 43.1 along b, with a harmonic mean of 25.6."]}, "run_times": {"this_property": ["r²SCAN single point with band energies, 6 runs (12 atoms, 540 k-points, spin-polarised): from 10 s (bands at 98 k-points) to 51 s (bands at 320 k-points) on 16 vCPUs, summing to 2.9 min.", "BoltzTraP2, band interpolation and Boltzmann transport, 3 runs (12 atoms): from 9 s (20 bands, 588 irreducible k-points) to 16 s (20 bands, 240 irreducible k-points) on 4 vCPUs (Intel Xeon), summing to 35 s.", "Together these used 48 vCPU-minutes."]}}